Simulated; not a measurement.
{"formula": "Ba2MgWO6", "space_group": "Fm-3m", "property": "point defect", "of": {"defect": "Al on Mg's site"}, "method": {"name": "HSE06 supercell at one k-point, with the atoms held where r²SCAN left them after a search in PBEsol, and corrected for its size", "program": "VASP 6.6.1, with our DFT code for the band gap and the permittivities, and pydefect 0.10.1 for the correction", "known_error": "Twenty donors' levels were 0.13 eV from measured ones on average, but the eight deeper than 0.1 eV were 0.3 off and the worst 1.2."}, "notes": ["Charges from +1 to −1 were calculated, in a supercell of 60 atoms whose images lie 9.9 Å apart. There, at one mean-value k-point, away from Γ, VASP relaxed nine defect structures with PBEsol, and then, with r²SCAN, the best at each charge that the defect held. A relaxation stops, often at its first step in the second functional, once it is predicted to gain under 4 meV more in the first or 8 meV in the second, and that gain is counted. One that runs out of steps may have up to 50 meV left. The size correction (after Kumagai and Oba) uses a static permittivity of 21.", "Only the nearest neighbours are listed, so longer bonds may be left out.", "In such a compound of W, HSE06's gap may be too wide as well as too narrow, and the levels' depths err with it.", "The remaining notes are on the crystal's structure and ground state.", "In a wide-gap oxide of Ti, V, Nb, Ta, Mo or W, the gap in r²SCAN is typically 0 to 15% below the measured edge of absorption, by our tests."], "caution": "Some of these results are doubtful; see the notes after them.", "values": {"host_band_gap_eV": 4.32, "stable_charges": [1, 0], "further_charges_may_be_stable": true, "transition_levels": [{"charges": "+1/0", "above_valence_band_eV": 4.0, "below_conduction_band_eV": 0.32}]}, "structure": {"cell": {"a": 8.113}, "sites": [["Ba", "8c", 0.25, 0.25, 0.25], ["Mg", "4a", 0, 0, 0], ["W", "4b", 0.5, 0.5, 0.5], ["O", "24e", 0.262, 0, 0]], "relaxed_in": "r²SCAN", "starting_structure": "a measured one from the Crystallography Open Database"}, "ground_state": {"method": "r²SCAN", "program": "our DFT code", "energy_above_hull_meV_per_atom": 0, "magnetic_order": "none"}, "notes_on_the_results": {"notes": ["VASP then ran HSE06 on two of the defect's structures and on the perfect cell, with the atoms held. Those are the states that were stable in r²SCAN or might become so, and the hybrid hasn't tested any other charge. The valence-band top is the perfect cell's highest level, moved by r²SCAN's step from its k-point to the true top, and the gap of 4.3 eV is HSE06's by our DFT code. These values leave out spin–orbit coupling, which narrows the ground state's gap by 0.03 eV.", "As the Fermi level rises through the gap, the defect's charge goes from +1 to 0. (+1/0) lies 4.00 eV above the valence-band top and 0.32 eV below the conduction-band bottom. No negative state was found to be stable in the gap (but no starting structure put a second electron into the first one's distortion).", "Counting from the valence-band top, the study from r²SCAN's energies, in the same gap, has (+1/0) at 3.78 eV. That study's energy at a charge of 0 isn't plain r²SCAN's, whose self-interaction tends to spread a carrier. The trapped electron's energy is taken from its orbital, as calculated in the same structure without that carrier.", "At a charge of +1, it has 6 O at 2.01 Å, where Mg had 6 O at 2.13 Å. At a charge of 0, with one unpaired electron and 80% of the atoms' spin on one W, it has 6 O at 1.90 to 2.05 Å, where Mg had 6 O at 2.13 Å.", "With self-interaction taken out, the study in r²SCAN traps an electron 0.53 eV from the conduction-band bottom, at a charge of 0. Methods can differ by half an eV or more on such a carrier, even on one structure.", "At a charge of −1 the extra electrons spread widely from each of the search's usual starting structures that settled in PBEsol, whose conduction band lies too low. So three distorted starting structures were relaxed again at a k-point where that band lies 0.07 eV higher. None gave a settled structure with those electrons localised in the gap. A DX centre isn't ruled out."]}, "run_times": {"this_property": ["Our DFT code, HSE06 single point (10 atoms, 4×4×4 k-mesh): 11 s on 16 vCPUs (AMD EPYC).", "Our DFT code, r²SCAN single point with band energies (10 atoms, 5×5×5 k-mesh, bands at 4 k-points): 7 s on 4 vCPUs (Intel Xeon Platinum 8488C).", "Our DFT code, r²SCAN DFPT Γ-point phonons, permittivity and Born charges with their ground state (10 atoms, 4×4×4 k-mesh, further k-points of its own for the field's response): 27 s on 4 vCPUs (AMD EPYC).", "pydefect, finite-size charge corrections, 14 runs: 2 to 3 s each on 4 vCPUs (AMD EPYC), summing to 38 s.", "Its runs, timed or not, include those on the perfect crystal, and the semilocal search for the defect's structures."]}}